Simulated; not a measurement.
{"formula": "Sm4GaSbS9", "space_group": "Aea2", "property": "the gap in a hybrid made for molecules, with unscreened exchange at long range", "method": {"name": "a long-range corrected hybrid, starting from the crystal as relaxed in r²SCAN", "program": "dft", "settings": {"hybrid": "CAM-B3LYP"}, "run_in": "CAM-B3LYP", "as_run": ["The DFT code calculated the crystal as relaxed in r²SCAN, with no atom moved, in CAM-B3LYP, which has 19% exact exchange at short range and 65% at long range, with parameters fitted to molecules."], "in_general": "CAM-B3LYP (Yanai et al., 2004) and LC-ωPBE (Vydrov and Scuseria, 2006) lack a crystal's screening. Spin–orbit coupling and zero-point motion are left out. Allowing for those, in our tests CAM-B3LYP's gaps were 1 to 3 eV too wide in semiconductors and main-group oxides, and LC-ωPBE's 4 to 5, reaching 5 and 7 with partly filled d shells. CAM-B3LYP was within about 1 eV in alkali halides and alkaline-earth fluorides. The DFT code gives the levels and the moments. Our own scripts find the band edges, taking levels between the k-mesh's points from a like hybrid of shorter range.", "caveats": ["The 4f electrons of Sm are held in the core, so these bands lack their levels, some of which may really lie inside a gap.", "Our PAW files hold the 4f electrons of Sm in the core, as those of a trivalent ion, so its 4f moments and levels are left out unless a method treats that shell by name."]}, "notes": ["The DFT code calculated the crystal as relaxed in r²SCAN, with no atom moved, in CAM-B3LYP, which has 19% exact exchange at short range and 65% at long range, with parameters fitted to molecules.", "The 4f electrons of Sm are held in the core, so these bands lack their levels, some of which may really lie inside a gap."], "values": {"band_gap_by_CAM-B3LYP_in_eV": 5.89}, "structure": {"cell": {"a": 13.695, "b": 14.084, "c": 14.335}, "sites": [["Sm", "8b", 0.1, 0.1726, 0], ["Sm", "8b", 0.1042, 0.1105, 0.45], ["Sm", "8b", 0.1836, 0.1663, 0.7178], ["Sm", "8b", 0.1864, 0.391, 0.4904], ["Ga", "8b", 0.0917, 0.3956, 0.2271], ["Sb", "8b", 0.1137, 0.4218, 0.7636], ["S", "4a", 0, 0, 0.0067], ["S", "4a", 0, 0, 0.6375], ["S", "8b", 0.0081, 0.1922, 0.8203], ["S", "8b", 0.0692, 0.2533, 0.5752], ["S", "8b", 0.0806, 0.0927, 0.2533], ["S", "8b", 0.1001, 0.4094, 0.9342], ["S", "8b", 0.1883, 0.303, 0.1328], ["S", "8b", 0.1986, 0.4863, 0.3133], ["S", "8b", 0.2454, 0.2332, 0.3853], ["S", "8b", 0.2473, 0.0581, 0.0702]], "relaxed_in": "r²SCAN", "starting_structure": "a measured one from the Crystallography Open Database"}, "notes_on_the_results": {"notes": ["Band gap (CAM-B3LYP): 5.89 eV, indirect, from a point near k = (0.33, 0, 0) to Γ. At their nearest, the two edges' k-points lie 0.15 Å⁻¹ apart. The least direct gap is 5.92 eV, at a point near k = (0.33, 0, 0). r²SCAN's own gap is 2.57 eV, from a point near k = (0.33, 0, 0) to the zone-boundary point k = (0, 0, 1), and its least direct gap is 2.61 eV. Here k is in the reciprocal axes of the conventional cell."]}, "run_times": {"this_calculation": ["CAM-B3LYP single point (60 atoms, 4 k-points): 7.1 min on 32 vCPUs (AMD EPYC).", "The DFT code, double-range-separated hybrid single point with band energies (60 atoms, 4 k-points, bands at 4 k-points): 12 min on 32 vCPUs (AMD EPYC).", "Together these used 10 vCPU-hours."]}}